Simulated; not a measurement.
{"formula": "BiMgMnO6", "space_group": "P-1", "property": "effective masses", "method": {"name": "r²SCAN without spin–orbit coupling or phonons, as the bare bands' conductivity masses, averaged over each edge's carriers at 300 K", "program": "The DFT code and BoltzTraP2 26.3.1", "known_error": "We have no test on magnets, whose masses depend strongly on the functional."}, "notes": ["A carrier's mass is the harmonic mean over directions.", "The distance to the next band is the least at one k-point, among the states within 0.1 eV of the edge.", "A density-of-states mass is that of one band with both spins which would hold as many carriers.", "The moments are held in their order, which a real crystal may have lost at 300 K. Another order, even of nearly the same energy, can halve or double a heavy mass.", "Coordinates of k are in the reciprocal axes of the conventional cell.", "The remaining notes are on the crystal's structure and ground state.", "r²SCAN can choose the wrong magnetic order, or give one to a crystal that really has none."], "caution": "Some of these results are doubtful; see the notes after them.", "values": {"electron_mass_mₑ": 1.8, "electron_masses_by_direction_mₑ": {"at 11° from c": 0.87, "at 12° from a": 3.1, "at 12° from the normal to the ac plane": 4.6}, "electron_density_of_states_mass_mₑ": 1.7, "effective_density_of_conduction_states_at_300_K_per_cm3": 5.6e+19, "conduction_bottom_at": "near k = (0.07, 0.2, 0.47)", "distance_to_the_next_conduction_band_of_its_spin_eV": 0.0, "distance_to_the_conduction_bottom_of_the_other_spin_eV": 1.45, "hole_mass_mₑ": 2.1, "hole_masses_by_direction_mₑ": {"at 13° from c": 1.0, "at 2° from a": 2.7, "at 2° from the normal to the ac plane": 11}, "hole_density_of_states_mass_mₑ": 1.6, "effective_density_of_valence_states_at_300_K_per_cm3": 5.1e+19, "valence_top_at": "zone-boundary point k = (0.5, 0.5, 0.5)", "distance_to_the_next_valence_band_of_its_spin_eV": 0.04, "distance_to_the_valence_top_of_the_other_spin_eV": 0.15}, "structure": {"cell": {"a": 5.194, "b": 9.063, "c": 9.821, "alpha": 65.13, "beta": 75.72, "gamma": 89.09}, "sites": [["Bi", "2i", 0.1127, 0.4565, 0.7543], ["Bi", "2i", 0.3759, 0.0381, 0.2532], ["Mg", "1a", 0, 0, 0], ["Mg", "1e", 0.5, 0.5, 0], ["Mg", "2i", 0.251, 0.2502, 0.5015], ["Mn", "2i", 0.1382, 0.789, 0.7493], ["Mn", "2i", 0.3726, 0.7112, 0.2508], ["O", "2i", 0.0139, 0.6978, 0.6369], ["O", "2i", 0.0151, 0.6535, 0.37], ["O", "2i", 0.0363, 0.9998, 0.6207], ["O", "2i", 0.2143, 0.8918, 0.8646], ["O", "2i", 0.2275, 0.5831, 0.8687], ["O", "2i", 0.23, 0.2674, 0.1237], ["O", "2i", 0.267, 0.235, 0.8789], ["O", "2i", 0.2785, 0.9163, 0.1303], ["O", "2i", 0.2907, 0.6129, 0.1307], ["O", "2i", 0.4685, 0.8004, 0.3724], ["O", "2i", 0.4735, 0.5026, 0.3807], ["O", "2i", 0.4894, 0.8458, 0.6296]], "relaxed_in": "r²SCAN", "starting_structure": "a calculated one from the Alexandria database"}, "ground_state": {"method": "r²SCAN", "program": "dft", "energy_above_hull_meV_per_atom": 193, "magnetic_order": "ferrimagnetic"}, "notes_on_the_results": {"notes": ["The gap of these bands, 0.27 eV, is well under HSE06's, 1.29, but HSE06 can overstate the gaps of such compounds, so either may be the nearer.", "The real crystal may be a metal, without these band edges.", "The remaining notes are on the crystal's structure and ground state.", "The crystal's relaxation began in space group P-31c with 18 atoms in the primitive cell, and didn't keep that symmetry.", "Against the structure on which the magnetic orders were first compared, the lowest one's relaxation strains the crystal by up to 3.4% and shifts atoms by up to 0.14 Å.", "The ground state's band edges weren't searched for again with spin–orbit coupling, so its gap with that may be too wide.", "Without a U, the gap in r²SCAN of a compound with moments on an open d shell can be several times too narrow."]}, "run_times": {"this_property": ["r²SCAN single point with band energies, 8 runs (36 atoms, 300 k-points, spin-polarised): from 1.9 min (bands at 1 k-point) to 3.6 min (bands at 160 k-points) on 16 vCPUs (AMD EPYC), summing to 24 min.", "BoltzTraP2, band interpolation and Boltzmann transport (36 atoms, 15 bands, 576 irreducible k-points): 14 s on 4 vCPUs (AMD EPYC).", "Together these used 6.3 vCPU-hours."]}}